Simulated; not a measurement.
{"formula": "CuAlF5", "space_group": "Immm", "property": "refractive index and optical absorption", "method": {"name": "r²SCAN by independent particles, moved to HSE06's gap, without excitons, local fields, phonons or spin–orbit coupling", "program": "dft", "known_error": "We have no test on magnets, and in our tests on 54 other crystals with direct gaps over 1.2 eV, it missed the refractive index measured below the gap by 3% on average."}, "notes": ["The onsets share the error of HSE06's gap. In our tests on 44 magnetic insulators of 3d metals, HSE06 missed the measured gap, mostly an edge of absorption, by 0.7 eV on average, and was usually too wide.", "The remaining notes are on the crystal's structure and ground state.", "r²SCAN can choose the wrong magnetic order, or give one to a crystal that really has none."], "caution": "Some of these results are doubtful; see the notes after them.", "structure": {"cell": {"a": 3.549, "b": 6.143, "c": 7.286}, "sites": [["Cu", "2a", 0, 0, 0], ["Al", "2c", 0.5, 0.5, 0], ["F", "2d", 0.5, 0, 0.5], ["F", "4h", 0, 0.2936, 0.5], ["F", "4i", 0, 0, 0.2526]], "relaxed_in": "r²SCAN", "starting_structure": "a calculated one from the Materials Project"}, "values": {"refractive_index_at_long_wavelengths": 1.42, "electronic_permittivity": 2.01, "refractive_index_at_589_nm": 1.43, "refractive_index_at_589_nm_by_polarisation": {"along a": 1.43, "along b": 1.41, "along c": 1.44}, "birefringence_at_long_wavelengths": 0.029, "birefringence_at_589_nm": 0.03, "abbe_number": 91, "onset_of_direct_absorption_at_1_per_μm_eV": 4.88, "onset_above_band_gap_eV": 0.12, "onset_of_direct_absorption_at_10_per_μm_eV": 6.4, "direct_absorption_at_589_nm_per_μm": 0, "efficiency_of_an_ideal_solar_cell_0.5_μm_thick_by_direct_absorption_percent": 0.0}, "ground_state": {"method": "r²SCAN", "program": "dft", "energy_above_hull_meV_per_atom": 50, "magnetic_order": "antiferromagnetic"}, "notes_on_the_results": {"notes": ["Every transition is moved up by 3.38 eV, which makes the least direct gap 4.85 eV, as in HSE06. The band gap in HSE06 is 4.76 eV, and without phonons nothing is absorbed between the two.", "The transition across r²SCAN's least direct gap is forbidden or nearly so: its Kane energy 2|p|²/m is under 0.01 eV. No transition at that point up to 3.0 eV higher has a mean Kane energy of 1 eV.", "Some polarisation reaches 1 per μm at 4.85 eV, and each has done so by 4.94 eV. But they don't all reach it at once until 5.77 eV. By axis, it is first reached at 4.86 eV along a, 4.89 eV along b and 4.94 eV along c.", "Up to 12 eV, the mean ε₂, smoothed by 0.1 eV, has peaks of 0.42 at 6.5 eV, 0.60 at 7.7 eV, 0.59 at 8.7 eV and 0.60 at 9.7 eV.", "The shift exceeds the gap that it corrects, so the strength of the absorption near the edge is uncertain. Where that absorption is strong, the index is uncertain too, even at long wavelengths. In a magnet one shift for all transitions is crude, and those within an ion's own shell, which colour many such crystals, are missing.", "The remaining notes are on the crystal's structure and ground state.", "Without a U, the gap in r²SCAN of a compound with moments on an open d shell can be several times too narrow."]}, "run_times": {"this_property": ["HSE06 single point with band energies (14 atoms, 45 k-points, bands at 5 k-points, spin-polarised): 29 s on 16 vCPUs (AMD EPYC).", "r²SCAN single point with independent-particle optics, 2 runs (14 atoms, 288 k-points, spin-polarised): 19 s (1 k-point for the optics, 18 empty bands) and 4.7 min (38 empty bands, k·p interpolation between the k-points) on 16 vCPUs (AMD EPYC).", "Together these used 88 vCPU-minutes."]}}